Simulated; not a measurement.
{"formula": "Ni3MnSe8", "space_group": "R-3m", "property": "electric field gradients and quadrupole couplings", "method": {"name": "r²SCAN+rVV10", "program": "our DFT code", "known_error": "In our tests on 74 crystals, none a known magnet or with a U, 83 quadrupole couplings lay typically 10% from the measured ones, but small ones can be far off, and in four salts with nearly degenerate d orbitals Fe's Mössbauer splittings were mostly 1.6 to 3 times too large."}, "notes": ["The gradients are for atoms at rest. Vzz is the tensor's principal value of largest size. A coupling is the size of eQVzz/h, for the isotope's tabulated quadrupole moment Q (Stone, IAEA, INDC(NDS)-0833, 2021). A site's number counts its element's sites in the structure's order.", "The gradient at Ni is less sure than the known error says. In our repeats of gradients over 0.3 × 10²¹ V/m² that passed our other checks, our DFT code's and VASP's sizes differed by over a quarter at 17 of 48 sites of Ni and 12 of 44 of Ir, against 4% of all others.", "The remaining notes are on the crystal's structure and ground state.", "Without a U, r²SCAN+rVV10 can turn an insulating sulfide or selenide with moments into a metal, as r²SCAN did GaV₄S₈ in our tests, though most such metals had no gap in HSE06 either.", "r²SCAN+rVV10 can give a metal moments that are too large, or that the real one lacks, and can choose the wrong order."], "caution": "Some of these results are doubtful; see the notes after them.", "values": {"sites": {"Ni": {"Vzz_1e21_V_per_m2": 1.05, "asymmetry": 0.8, "isotope": "61Ni", "quadrupole_coupling_size_MHz": 4.1, "highest_NQR_line_MHz": 2.25}, "Mn": {"Vzz_1e21_V_per_m2": 1.19, "asymmetry": 0.09, "Vzz_axis": "along c", "isotope": "55Mn", "quadrupole_coupling_size_MHz": 9.49, "highest_NQR_line_MHz": 2.84}, "Se1": {"Vzz_1e21_V_per_m2": 1.81, "asymmetry": 0.13}, "Se2": {"Vzz_1e21_V_per_m2": -10.8, "asymmetry": 0.2}}}, "structure": {"cell": {"a": 7.005, "c": 16.747}, "sites": [["Ni", "9d", 0.5, 0, 0.5], ["Mn", "3b", 0, 0, 0.5], ["Se", "6c", 0, 0, 0.241], ["Se", "18h", 0.163, 0.837, 0.0886]], "relaxed_in": "r²SCAN+rVV10", "starting_structure": "a calculated one from the Alexandria database"}, "ground_state": {"method": "r²SCAN+rVV10", "program": "our DFT code", "energy_above_hull_meV_per_atom": 42, "magnetic_order": "antiferromagnetic"}, "notes_on_the_results": {"notes": ["By Löwdin's projections, Mn's d orbitals hold 5.47 electrons, and dxy + dx²−y² − (dxz + dyz)/2 − dz² is −0.01, with z along the axis of Vzz. These counts move charge from anions to cations, so they compare only between sites with like neighbours, and to about 0.03 electron. A positive imbalance makes Vzz more positive, but uneven p orbitals, which aren't counted, often outweigh it.", "At Ni, Se1 and Se2, a coarser mesh of k-points may change the gradient by up to a quarter, or by 0.04 × 10²¹ V/m² where it is small.", "The gradients are those of the magnetic state, whose order, uneven filling of the orbitals or slight distortion can give a site a gradient or an asymmetry that the structure's symmetry forbids. Where it makes a site's atoms differ, the largest is given. Vzz runs from +0.99 to +1.05 at Ni. An NQR line leaves out the hyperfine field of that order, which would split it.", "The remaining notes are on the crystal's structure and ground state.", "In its magnetic order, a distortion strains the crystal by up to 0.5% and shifts atoms by up to 0.01 Å, which is averaged out in the structure that is given."]}, "run_times": {"this_property": ["Our DFT code, r²SCAN+rVV10 single point with electric field gradients, 2 runs (24 atoms, spin-polarised): 2.6 min (200 k-points) and 4.0 min (420 k-points) on 16 vCPUs (Intel Xeon).", "Our DFT code, r²SCAN+rVV10 single point (24 atoms, 216 k-points, spin-polarised): 84 s on 16 vCPUs (AMD EPYC).", "Together these used 2.1 vCPU-hours."]}}